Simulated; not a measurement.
{"property": "formation energy and charge levels of a defect in a 2D semiconductor or insulator", "host": "monolayer SnSe₂ (1T)", "formula": "SnSe2", "defect": "an adatom of Ag", "symbol": "Ag_ad", "series": ["Adatoms on monolayer SnSe₂, with what is put in changing", "Monolayers with Ag as an adatom, with the host changing"], "method": "Plane-wave PAW DFT in our DFT code, on a free-standing monolayer that repeats only in its plane, with no symmetry and no vibrations. r²SCAN+rVV10 made 80 rough relaxations in a cell of 36 sites at one k-point, from different sites, remade bonds, random moves and net spins, and from the lowest neutral shapes among 120 relaxations in a learned potential. The search had no starts from the learned potential PET-MAD. In 3,051 other cases its starts gave a neutral form over 0.1 eV (4% of a typical gap) below the other first starts' in 1.0%, and such a form of another defect in 2.4%. That test covered only neutral states. r²SCAN+rVV10 relaxed the lowest few at each charge in the main cell of 108 sites at Γ, and HSE06, which has no dispersion here, relaxed the lowest few of those, and each charge's shape at the next. r²SCAN+rVV10 also tried HSE06's lowest. rev-vdW-DF2 relaxed only r²SCAN+rVV10's lowest, or failing that HSE06's. Each of these three functionals has its own lattice, which is held. Forces were brought under 0.025 eV/Å. The charges from −2 to +2 were tried. The screened hybrid is a single point on HSE06's structure. It is r²SCAN with a share of exact exchange that follows the sheet's calculated screening, from 10% at short range to 100% at long range. Spin–orbit coupling is only in the values that name it, which are single points with any moment along the normal. Each listed charge's lowest state in the main cell was tested by our DFT code's search for lower electronic states. A charged cell is corrected to a lone defect by our own form of the dielectric-slab correction (after Komsa and others, Phys. Rev. X 4, 031044), with r²SCAN+rVV10's static polarisabilities and the far atoms' potentials.", "lab_check_and_known_error": "This kind missed its lab check for levels, sites and ionisation energies, and passed it for the type of doping. The levels were measured by tunnelling in Mo and W dichalcogenides on substrates, while these sheets are free, and are themselves uncertain by 0.1 to 0.35 eV. With spin–orbit shifts added, HSE06's one-electron levels missed 21 measured depths by 0.30 eV on average (14% of the gap, against a mark of 10%), mostly by being shallower, and ordered 87% of clearly different pairs rightly. Its charge transition levels missed 12 by 0.29 eV (15%), the screened hybrid's by 0.27 (14%), and both ordered only 55% rightly. HSE06 had the measured type of doping in 24 of 26 cases, and the site, shape or spin in 10 of 14, some of them measured on thicker crystals, and two hosts' ionisation energies missed by 3% on average. Before doubtful measurements were set aside those were 25 of 29, 10 of 15 and, for three hosts, 6%. No formation energy was checked against a measurement. In r²SCAN+rVV10, and mostly in Mo and W dichalcogenides, a cell about twice as large moved formation energies and levels by 0.02 eV on average (under 1% of the mean energy or gap), though a shallow carrier's can move by 0.2. In that functional VASP repeated 49 formation energies to 0.02 eV on average (0.7% of their mean size), and 99 levels to under 0.01 eV (0.3% of the gap). In 59 cases from across this kind, a search with three times the starts found an HSE06 state that was over 0.1 eV lower (4% of a typical gap) at 10 of 195 charges, by up to 0.85 eV, though at none in a Mo or W dichalcogenide.", "definitions": "A defect counts as named while its guests stay near their sites and no other atom leaves its own by most of a bond. Other defects of the same atoms, such as swaps, weren't searched in full. Charge transition levels are thermodynamic, between the lowest shapes and spins found at each charge, and include the weakly screened energy of charging a sheet in vacuum. Of the band gaps, only the screened hybrid's and G₀W₀'s have that energy too, so a level just beyond another method's edge (a negative depth) can be inside a free sheet's gap. The screened hybrid's depths can be a few tenths of an eV too large, as its gap is mostly wider than G₀W₀'s and lacks spin–orbit coupling. A substrate or a dielectric would narrow the gap, and make donors and acceptors shallower. A carrier spreads over the cell if its mean weight on the outer half of the atoms is over 60% of that on all. A charge that is only such a carrier isn't counted, and a method that doesn't hold a charge has no value for its levels. A defect that is positive at mid-gap acts as a donor, and one that is negative as an acceptor, while a neutral one may still be a deep trap. There two charges are given where a level lies within 0.1 eV, and a neutral defect's spread carrier counts as given up. The screening length is 2π times the in-plane polarisability. One-electron levels are Kohn–Sham eigenvalues above that method's valence band, aligned by the far atoms with no charge correction. They're among the ten bands on either side of the last filled one, less those that spread over the cell. Without spin or spin–orbit coupling each holds two electrons. HSE06's solid reservoirs have r²SCAN+rVV10's cells, which are scaled to its own minimum unless they hold layers, chains or molecules. In a limit that is rich in one of the host's elements, the monolayer sets the other's, and no further compound is considered. A method in which the monolayer is unstable against its elements has no such limits. Heights count from the bent sheet, and nearest atoms are in Å from the defect's middle, with z along the normal. Moments are Hirshfeld's. A small v is a vacancy.", "notes": ["At the charge +2, r²SCAN+rVV10 didn't hold a further hole at the defect.", "At the charge -2, r²SCAN+rVV10 didn't hold a further electron at the defect."], "host_values": {"lattice_constants_Å": {"HSE06": [3.823], "r²SCAN+rVV10": [3.815], "rev-vdW-DF2": [3.848]}, "bonds_in_HSE06_Å": {"Sn–Se": [2.7]}, "band_gap_eV": {"HSE06": 1.52, "screened hybrid": 2.36, "r²SCAN+rVV10": 1.1, "rev-vdW-DF2": 0.71, "r²SCAN+rVV10 with spin–orbit coupling": 1.08, "G₀W₀ from r²SCAN, on HSE06's structure": 2.19}, "valence_band_from_the_vacuum_eV": {"HSE06": -6.58, "screened hybrid": -7.05, "r²SCAN+rVV10": -6.34, "rev-vdW-DF2": -6.17, "r²SCAN+rVV10 with spin–orbit coupling": -6.29}, "static_screening_length_in_r²SCAN+rVV10_Å": 57.8, "carriers_trapped_by_the_perfect_sheet": {"about": "In the same cells and methods, the sheet with no defect was searched for a pair of holes or of electrons that traps itself, from joined atoms and broken bonds, and in HSE06 for a single carrier, from a few distortions. A positive depth means that they are lower trapped than in the band, and a negative one that the state is metastable. No barrier to trapping was calculated, and none of this was checked against a measurement.", "states": [{"carriers": "two holes", "structure_in_HSE06": "Of the host's atoms, these have drawn together: Se–Se from 3.82 to 2.39 Å. Of the host's atoms, these have drawn apart: Se–Sn from 2.70 to 3.85 Å (×2). The sheet bends by 0.2 Å across the cell.", "transition": "(+2/0)", "above_the_valence_band_eV": {"HSE06": -0.08, "screened hybrid": 0.24, "r²SCAN+rVV10": -0.44}}]}, "formation_energy_eV_per_formula_unit": {"HSE06": -1.22, "r²SCAN+rVV10": -1.11, "rev-vdW-DF2": -0.81}}, "formation_energy_when_neutral_eV": {"caution": "Some of these results are doubtful; see the notes after them.", "from fcc Ag": {"HSE06": 0.8, "r²SCAN+rVV10": 1.05, "rev-vdW-DF2": 0.75}, "notes_on_the_results": {"caution": ["A carrier spreads over the cell, so this value depends on the cell's size. In r²SCAN+rVV10 it moves by +0.15 eV from Γ to the zone's boundary."]}}, "energy_released_as_the_free_neutral_atom_joins_the_sheet_eV": {"HSE06": 1.58, "r²SCAN+rVV10": 2.11, "rev-vdW-DF2": 2.01}, "charge_with_the_Fermi_level_at_mid_gap": {"HSE06": "+1", "screened hybrid": "+1", "r²SCAN+rVV10": "+1", "rev-vdW-DF2": "+1"}, "charges_stable_within_the_gap": {"HSE06": [1, 0], "screened hybrid": [1, 0, -1]}, "charge_transition_levels": [{"transition": "(+1/0)", "caution": "Some of these results are doubtful; see the notes after them.", "from_the_vacuum_eV": {"HSE06": -5.48, "screened hybrid": -5.51, "r²SCAN+rVV10": -5.62, "rev-vdW-DF2": -5.83, "r²SCAN+rVV10 with spin–orbit coupling": -5.61}, "above_the_valence_band_eV": {"HSE06": 1.09, "screened hybrid": 1.54, "r²SCAN+rVV10": 0.71, "rev-vdW-DF2": 0.34, "r²SCAN+rVV10 with spin–orbit coupling": 0.68}, "below_the_conduction_band_eV": {"HSE06": 0.43, "screened hybrid": 0.83, "r²SCAN+rVV10": 0.39, "rev-vdW-DF2": 0.37, "r²SCAN+rVV10 with spin–orbit coupling": 0.39}, "notes_on_the_results": {"caution": ["A carrier spreads over the cell, so this is a shallow, band-like level whose depth is mostly set by the cell's size, above all in the screened hybrid. In r²SCAN+rVV10 it moves by +0.15 eV from Γ to the zone's boundary."]}}, {"transition": "(0/-1)", "caution": "Some of these results are doubtful; see the notes after them.", "from_the_vacuum_eV": {"HSE06": -4.96, "screened hybrid": -5.07, "r²SCAN+rVV10": -5.1, "rev-vdW-DF2": -5.35, "r²SCAN+rVV10 with spin–orbit coupling": -5.1}, "above_the_valence_band_eV": {"HSE06": 1.62, "screened hybrid": 1.98, "r²SCAN+rVV10": 1.24, "rev-vdW-DF2": 0.83, "r²SCAN+rVV10 with spin–orbit coupling": 1.2}, "below_the_conduction_band_eV": {"HSE06": -0.09, "screened hybrid": 0.38, "r²SCAN+rVV10": -0.13, "rev-vdW-DF2": -0.12, "r²SCAN+rVV10 with spin–orbit coupling": -0.12}, "notes_on_the_results": {"caution": ["A carrier spreads over the cell at one of the two charges, so this value depends on the cell's size. In r²SCAN+rVV10 it moves by +0.07 eV from Γ to the zone's boundary. At the charge -1 the adatom has sunk in and pushed the atom under it towards the other face, nearly as a split interstitial, so this level may join two forms."]}}], "agreement_of_the_methods": "HSE06, r²SCAN+rVV10 and rev-vdW-DF2 agree on the sign of the formation energy from the elements, and span 0.30 eV, or 29% of the largest. HSE06, screened hybrid, r²SCAN+rVV10 and rev-vdW-DF2 agree on its charge at mid-gap. From the vacuum, the 4 functionals' (+1/0) levels span 0.35 eV, or 23% of HSE06's gap. From the vacuum, the 4 functionals' (0/-1) levels span 0.39 eV, or 26% of HSE06's gap.", "states": [{"charge": 1, "method": "HSE06", "net_spin_μB": 0, "structure": "One Ag lies 1.54 Å beyond the sheet's outer plane of atoms, in line with a site of Se on the sheet's far side along the normal, with 3 Se at 2.68 Å.", "Bader_charges_e": ["Ag +0.47"], "one_electron_levels_in_the_gap_eV": {"HSE06": [], "r²SCAN+rVV10 with spin–orbit coupling": []}, "charge_correction_eV": 0.63, "nearest_atoms": ["Ag 0.00 0.00 3.12", "Se 1.91 1.10 1.61", "Se 0.00 -2.21 1.61", "Se -1.91 1.10 1.60", "Sn 1.92 -1.11 0.02", "Sn 0.00 2.22 0.02", "Sn -1.92 -1.11 0.02"], "next_states_found": [{"higher_by_eV": {"HSE06": 0.23}, "net_spin_μB": 0, "structure": "One Ag lies 0.63 Å beyond the sheet's outer plane of atoms, with 3 Se at 2.50 (×2) and 2.74 Å and 1 Sn at 3.02 Å. Of the host's atoms, these have drawn apart: Se–Sn from 2.70 to 3.87 Å (×2). The sheet bends by 0.3 Å across the cell."}]}, {"charge": 0, "method": "HSE06", "net_spin_μB": 1, "structure": "One Ag lies 1.52 Å beyond the sheet's outer plane of atoms, in line with a site of Se on the sheet's far side along the normal, with 3 Se at 2.66 Å.", "Bader_charges_e": ["Ag +0.43"], "electrons_spread_over_the_cell": 1, "one_electron_levels_in_the_gap_eV": {"HSE06": [], "r²SCAN+rVV10 with spin–orbit coupling": []}, "nearest_atoms": ["Ag 0.00 0.00 3.10", "Se 1.91 1.10 1.62", "Se 0.00 -2.21 1.62", "Se -1.91 1.10 1.62", "Sn 1.93 -1.12 0.04", "Sn 0.00 2.22 0.03", "Sn -1.93 -1.12 0.03"], "next_states_found": [{"higher_by_eV": {"HSE06": 0.15}, "net_spin_μB": 1, "structure": "One Ag lies 0.49 Å beyond the sheet's outer plane of atoms, in line with a site of Sn along the normal, with 3 Se at 2.57 Å and 1 Sn at 2.70 Å. Of the host's atoms, these have drawn apart: Se–Sn from 2.70 to 3.50 Å (×2) and Se–Sn from 2.70 to 3.51 Å."}]}, {"charge": -1, "method": "HSE06", "net_spin_μB": 0, "structure": "One Ag lies 0.53 Å beyond the sheet's outer plane of atoms, in line with a site of Sn along the normal, with 3 Se at 2.59 Å and 1 Sn at 2.71 Å. Of the host's atoms, these have drawn apart: Se–Sn from 2.70 to 3.51 Å (×3).", "Bader_charges_e": ["Ag +0.23"], "one_electron_levels_in_the_gap_eV": {"HSE06": ["0.14 (×2): filled, 86% on Se, 8% on Sn, 6% on Ag", "1.00: filled, 61% on Se, 31% on Sn, 8% on Ag"], "r²SCAN+rVV10 with spin–orbit coupling": ["0.09 (×2): filled", "0.13 (×2): filled", "0.78 (×2): filled"]}, "charge_correction_eV": 0.51, "nearest_atoms": ["Ag 0.00 0.00 2.09", "Se 2.23 -1.28 1.76", "Se -2.23 -1.29 1.76", "Se 0.01 2.57 1.76", "Sn 0.00 0.00 -0.62"]}], "lowest_neutral_shapes_of_the_search": [{"method": "r²SCAN+rVV10, roughly, in the small cell", "above_the_lowest_eV": 0.0, "net_spin_μB": 1, "structure": "One Ag lies 0.38 Å beyond the sheet's outer plane of atoms, in line with a site of Sn along the normal, with 3 Se at 2.54 Å and 1 Sn at 2.66 Å. Of the host's atoms, these have drawn apart: Se–Sn from 2.71 to 3.54 Å (×2) and Se–Sn from 2.71 to 3.58 Å."}, {"method": "r²SCAN+rVV10, roughly, in the small cell", "above_the_lowest_eV": 0.1, "net_spin_μB": 1, "structure": "One Ag lies 1.46 Å beyond the sheet's outer plane of atoms, in line with a site of Se on the sheet's far side along the normal, with 3 Se at 2.63 Å."}], "run_times": ["r²SCAN+rVV10 single point in our DFT code (36 atoms): 18 s on 4 vCPUs (AMD EPYC).", "r²SCAN+rVV10 rough relaxations of the search, up to eight in turn, in our DFT code, 16 runs (37 atoms): 52 to 2,152 s each on 4 vCPUs (AMD EPYC 9755).", "relaxations with a learned potential, and not DFT (37 atoms): 8 s on one shared H100.", "r²SCAN+rVV10 single point in our DFT code, 5 runs (108 to 109 atoms): 45 to 305 s each on 16 vCPUs (AMD EPYC, AMD EPYC 9755, Intel Xeon 6975P-C, Intel Xeon Platinum 8259CL).", "r²SCAN+rVV10 relaxation in our DFT code, 13 runs (109 atoms): 146 to 444 s each on 16 vCPUs (AMD EPYC 9755, Intel Xeon 6975P-C, Intel Xeon Platinum 8488C).", "HSE06 single point in our DFT code (108 atoms): 14 s on one H200.", "HSE06 relaxation in our DFT code, 6 runs (109 atoms): 14 to 22 s each on one H100.", "HSE06 search for a lower electronic state in our DFT code, 3 runs (109 atoms): 37 to 54 s each on one H100.", "r²SCAN+rVV10 search for a lower electronic state in our DFT code, 3 runs (109 atoms): 443 to 530 s each on 16 vCPUs (AMD EPYC 9755).", "screened hybrid single point in our DFT code (108 atoms): 36 s on one H200.", "screened hybrid single point with a search for a lower electronic state in our DFT code, 3 runs (109 atoms): 57 to 140 s each on one H100.", "rev-vdW-DF2 single point in our DFT code (108 atoms): 47 s on 16 vCPUs (AMD EPYC).", "rev-vdW-DF2 relaxation with a search for a lower electronic state in our DFT code, 3 runs (109 atoms): 186 to 415 s each on 16 vCPUs (AMD EPYC 9755).", "r²SCAN+rVV10 spin–orbit single point in our DFT code (108 atoms): 14 s on one H200.", "r²SCAN+rVV10 spin–orbit single point with a search for a lower electronic state in our DFT code, 3 runs (109 atoms): 21 to 38 s each on one H100."]}